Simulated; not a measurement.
{"formula": "La3WO6Cl3", "space_group": "P6_3/m", "property": "orbital make-up of the electronic states", "method": {"name": "r²SCAN, with Löwdin's projections of the states", "program": "our DFT code", "known_error": "In our tests on 61 crystals, our DFT code and VASP agreed within 0.05 eV on a centre and 1 point on a share nine times in ten, but another choice of orbitals often changes a share by 10 to 60% of itself, and typically moves a centre by 0.1 eV, or by 0.3 for an early metal's d and 0.7 for a metal's p."}, "notes": ["Our DFT code projects the states on free atoms' orbitals, made orthogonal by Löwdin's method, and our own script averages over energy, so counts and shares are approximate.", "A shell's centre is the mean energy of the middle 80% of its filled states, over all its element's atoms, and its marks are the means around their 10% and 90% points. Its count includes its share of the bonds, so a formally empty shell has one too.", "What a shell has below the lowest energy that is counted, as in the 2s bands of N, O and F, is left out, so its count can be short.", "Energies are from the valence-band top, and states are counted down to −12 eV. A shell may have gaps between its marks, so its centre is a mean and needn't be a level. Weight in a distant band can pull a mark far out, and the centre too.", "The shares of the highest filled and the lowest empty state are means over any states that are degenerate with them. Those within 0.3 eV can differ, since a flatter band nearby can outweigh that state.", "The rest of the states lies in shells that aren't named, such as most elements' outer s, or in no orbital, as between the atoms. Most metals' empty p shells aren't projected on, so their neighbours' counts and shares take in part of that weight.", "The d shell of La is wide enough to take in part of the neighbours' states, so its weight in the filled states can be too high.", "The f shell of La is empty in the free atom, so its count is mixed in from other states, and its weight in the filled states depends much on the projection.", "These states are calculated without spin–orbit coupling, which would split W 5d.", "The remaining notes are on the crystal's structure and ground state.", "In a wide-gap oxide of Ti, V, Nb, Ta, Mo or W, the gap in r²SCAN is typically 0 to 15% below the measured edge of absorption, by our tests."], "values": {"filled_shells": {"La 5d": {"electrons_per_atom": 1.1, "centre_eV": -2.45, "lower_mark_eV": -4.3, "upper_mark_eV": -0.8}, "La 4f": {"electrons_per_atom": 0.2, "centre_eV": -1.41, "lower_mark_eV": -3.5, "upper_mark_eV": -0.4}, "W 5d": {"electrons_per_atom": 3.0, "centre_eV": -4.15, "lower_mark_eV": -4.5, "upper_mark_eV": -2.8}, "O 2p": {"electrons_per_atom": 4.8, "centre_eV": -2.01, "lower_mark_eV": -4.3, "upper_mark_eV": -0.4}, "Cl 3p": {"electrons_per_atom": 5.4, "centre_eV": -1.53, "lower_mark_eV": -2.9, "upper_mark_eV": -0.5}}, "shares_within_0.3_eV_of_the_valence_band_top_percent": {"O 2p": 74, "Cl 3p": 19, "La 5d": 2, "La 4f": 2, "the rest": 2}, "shares_within_0.3_eV_of_the_conduction_band_bottom_percent": {"W 5d": 63, "O 2p": 19, "La 5d": 9, "La 4f": 2, "Cl 3p": 1, "the rest": 5}, "shares_of_the_highest_filled_state_percent": {"Cl 3p": 51, "O 2p": 46, "La 4f": 1, "the rest": 2}, "shares_of_the_lowest_empty_state_percent": {"W 5d": 65, "O 2p": 17, "La 5d": 6, "La 4f": 2, "Cl 3p": 1, "the rest": 10}}, "structure": {"cell": {"a": 9.446, "c": 5.447}, "sites": [["La", "6h", 0.4054, 0.0899, 0.25], ["W", "2c", "1/3", "2/3", 0.25], ["O", "12i", 0.1635, 0.5273, 0.0229], ["Cl", "6h", 0.0476, 0.8062, 0.25]], "relaxed_in": "r²SCAN", "starting_structure": "a measured one from the Crystallography Open Database"}, "ground_state": {"method": "r²SCAN", "program": "our DFT code", "energy_above_hull_meV_per_atom": 0, "magnetic_order": "none"}, "run_times": {"this_property": ["Our DFT code, r²SCAN single point with density of states (26 atoms, 45 k-points, 490-point k-mesh for the density of states): 32 s on 16 vCPUs (AMD EPYC)."]}}